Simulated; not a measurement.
{"material": "amorphous SiO₂/largely crystalline HfO₂ with an oxide layer of 75% Ce and 25% Ga", "family": "dipole layers between amorphous silica and largely crystalline hafnia", "design": {"dopant": "Ce", "codopant": "Ga", "share": 25}, "added_cations_1e14_per_cm2": {"Ce": 5.44, "Ga": 1.81}, "method": "Learned potentials made this structure. NEP89 quenched the two films, and PET-MAD relaxed them, and then, with every mass set to 25 u, melted the middle of the stack at 5000 K, held it at 3200 K for 4.5 ps, cooled it to 1400 K in 9 ps and then to 100 K, and relaxed it. r²SCAN at 500 eV (PAW, Γ point, dipole correction) then relaxed it for up to 12 steps, towards 0.12 eV/Å. Atoms tagged 0 stayed where the potentials put them, and those tagged 2 moved as one body. The undoped stacks' and crystalline oxides' values were calculated beforehand in the DFT code, with the same PAW files. A threshold shift is the vacuum step of a blank, which is the same stack with a layer of HfO₂, less this stack's.", "check_against_measurements": "This method missed its check: for six elements, differences between mean shifts were 0.32 V off, where 0.25 was allowed and predicting no change gives 0.44. That supports a large change's direction, and not its size. The other quantities are unchecked. No measured shift was compared for Ce. No measured shift was compared for Ga.", "limits": "There is no silicon channel, gate metal or fixed charge, and the layer was put at the interface by hand. The potentials have no explicit long-range electrostatics. PET-MAD's energies favour large dipoles more than r²SCAN's do, so it probably exaggerates differences between layers. The slab's free faces can set its gap. The melt's height is fixed by an assumed volume for each oxide, which the added thickness mostly repeats.", "note": "This is one small glass. Its step scatters from glass to glass by 0.6 to 1.2 V, depending on the layer, so only the mean of many is a prediction. A state's shares are as the DFT code divides it among the atoms, and another division would give other shares.", "zero_of_the_shifts": "The blank only adds HfO₂ to HfO₂, which should shift nothing, yet its vacuum step lies 0.26 ± 0.05 V from that of the stack with no layer, for an unknown cause. So the zero of these shifts is unsure by about that much, and those from the blank were mostly more negative than the measured ones.", "threshold_shift_of_all_cells_V": {"mean": -0.463, "standard_error": 0.065, "cells": 123, "mean_from_the_stack_with_no_layer": -0.201}, "r2SCAN": {"vacuum_step_hafnia_less_silica_eV": -0.495, "slab_gap_eV": 1.828, "highest_filled_state_shares": {"Si": 0.0, "O": 0.95, "Hf": 0.04, "Ce": 0.0, "Ga": 0.0}, "lowest_empty_state_shares": {"Si": 0.0, "O": 0.03, "Hf": 0.0, "Ce": 0.96, "Ga": 0.0}, "threshold_shift_V": -1.357, "largest_force_left_eV_per_angstrom": 0.067, "dopants": {"Ce": {"effective_coordination_number": 5.06, "oxygen_bond_angstrom": 2.216, "share_of_its_oxygens_on_Si": 0.23, "share_of_its_oxygens_on_Hf": 0.62}, "Ga": {"effective_coordination_number": 3.95, "oxygen_bond_angstrom": 1.863, "share_of_its_oxygens_on_Si": 0.88, "share_of_its_oxygens_on_Hf": 0.25}}, "Si_O_Si_bridges": 40, "oxygens_on_one_Si": 16, "O_O_bonds": 0}, "structure_from_the_learned_potentials": {"cell_angstrom": [10.5, 10.5, 29.0], "elements": "Si Si Si O O O O O Si O O O O O O O O O Si O Si O O O Si O O O O O Si O Si O O Si Si O Si Si Si O O O Si O O O Si O O Si O Si Si O O O O O O O O Si O O O Si Si O Si Si Hf O O Hf Hf O Hf O O O O O O Hf O Hf O Hf Hf O O Hf Hf O O O O Hf O O Hf O O O O Hf Hf Hf O Hf O O O O O Hf O O O O O Hf O Hf Hf O Hf O O O Hf O Hf O O O O O Hf O O O O O O Ce O O O Ce O O Ga O Ce Ga O Ce O O Ce O O O Ce", "tags": "10100011001001011011010010101011010110001111011001101101000110010101100012212221222112122222121212221112112111221111212111212122111122222121112111111111111111111111111", "positions_angstrom": [[5.093, 6.665, 11.007], [5.356, 6.507, 5.823], [5.629, 1.411, 9.132], [4.18, 5.397, 5.662], [1.628, 4.806, 5.591], [1.114, 8.47, 7.757], [4.772, 1.937, 10.438], [6.503, 5.992, 11.652], [8.049, 5.33, 6.035], [6.78, 2.412, 8.488], [8.842, 0.845, 14.266], [6.089, 2.103, 5.971], [2.906, 4.525, 7.886], [4.596, 3.712, 16.565], [0.042, 10.028, 5.958], [8.001, 0.601, 11.675], [4.44, 7.626, 12.117], [6.75, 5.894, 5.23], [2.923, 5.64, 9.185], [5.827, 9.901, 12.311], [1.043, 8.726, 6.165], [5.482, 7.7, 9.786], [2.514, 9.02, 5.606], [9.442, 9.755, 8.291], [0.83, 1.92, 9.314], [4.476, 9.098, 7.509], [2.757, 0.197, 11.253], [7.927, 3.803, 6.543], [2.479, 2.78, 11.777], [8.487, 1.21, 6.74], [0.882, 3.318, 11.68], [2.437, 1.902, 9.334], [0.017, 8.71, 8.915], [3.081, 8.356, 16.548], [3.513, 2.834, 5.949], [3.205, 1.715, 10.756], [6.719, 5.046, 13.124], [0.571, 7.324, 5.505], [4.574, 1.642, 6.322], [4.758, 7.742, 8.343], [8.049, 0.677, 19.485], [0.416, 3.292, 10.083], [6.333, 0.043, 9.711], [2.937, 5.633, 14.978], [0.358, 5.767, 5.944], [8.898, 8.502, 14.481], [0.996, 8.892, 10.184], [5.62, 6.753, 7.406], [9.351, 6.058, 8.469], [1.572, 5.924, 10.086], [8.69, 5.355, 9.773], [4.083, 9.208, 5.928], [4.134, 5.487, 10.347], [0.985, 6.276, 11.616], [9.804, 0.37, 7.162], [9.617, 7.459, 9.223], [4.896, 7.964, 5.204], [0.142, 5.61, 7.564], [4.504, 1.344, 7.927], [7.751, 8.521, 10.988], [4.759, 2.187, 13.289], [0.369, 1.413, 7.867], [4.37, 0.25, 5.505], [4.831, 8.846, 13.163], [9.456, 5.36, 5.208], [0.989, 4.793, 12.302], [3.315, 7.041, 8.51], [1.23, 10.16, 11.127], [7.001, 9.922, 11.105], [8.207, 6.273, 7.355], [3.06, 4.377, 6.263], [7.349, 2.369, 6.952], [1.3, 5.386, 16.132], [9.87, 5.149, 23.74], [6.373, 7.956, 23.795], [4.596, 5.306, 19.599], [1.123, 9.107, 23.364], [9.872, 10.399, 23.741], [8.121, 3.856, 23.369], [6.539, 0.885, 20.172], [1.122, 7.637, 21.974], [1.12, 5.113, 21.782], [2.87, 5.149, 23.735], [1.977, 3.5, 16.084], [10.468, 2.426, 12.612], [2.872, 1.273, 22.265], [1.724, 7.358, 12.532], [8.124, 9.106, 23.368], [6.369, 2.706, 23.796], [6.371, 1.27, 22.271], [1.121, 3.857, 23.364], [8.119, 2.386, 21.982], [8.323, 6.516, 18.322], [2.872, 6.523, 22.266], [7.813, 5.003, 19.469], [4.63, 10.362, 21.783], [10.065, 4.387, 16.348], [2.873, 7.959, 23.791], [4.627, 5.113, 21.784], [4.622, 3.857, 23.366], [3.086, 3.976, 19.149], [2.776, 6.392, 20.156], [2.767, 7.795, 18.49], [8.122, 7.636, 21.98], [9.679, 4.032, 19.414], [2.346, 0.496, 17.574], [8.121, 5.11, 21.785], [2.667, 10.105, 15.594], [9.636, 2.942, 17.694], [3.007, 2.492, 17.51], [4.624, 7.637, 21.977], [9.869, 1.271, 22.268], [7.841, 4.155, 17.429], [6.049, 3.939, 19.214], [7.917, 1.842, 18.325], [6.748, 1.816, 15.693], [8.121, 10.361, 21.786], [1.029, 0.57, 19.111], [6.371, 5.147, 23.743], [0.824, 9.616, 15.068], [9.614, 8.239, 16.995], [9.62, 0.971, 20.051], [1.12, 10.362, 21.782], [0.222, 8.154, 13.732], [9.875, 7.958, 23.792], [4.597, 0.276, 19.659], [4.625, 9.107, 23.366], [1.119, 2.386, 21.974], [1.17, 4.799, 19.639], [8.067, 9.757, 18.716], [6.352, 6.299, 20.189], [1.079, 2.751, 18.58], [6.373, 6.52, 22.269], [4.622, 2.388, 21.976], [9.871, 6.522, 22.267], [6.372, 10.397, 23.744], [2.873, 10.4, 23.734], [5.304, 5.041, 13.914], [2.87, 2.709, 23.79], [1.315, 6.085, 18.021], [6.255, 2.855, 17.34], [2.811, 1.084, 20.115], [9.872, 2.708, 23.793], [6.593, 6.616, 16.43], [0.248, 6.59, 14.962], [5.626, 8.175, 14.384], [4.826, 1.565, 18.133], [3.605, 3.438, 14.429], [10.121, 6.37, 20.21], [0.364, 9.953, 12.478], [4.164, 8.996, 19.162], [9.462, 8.087, 19.129], [3.577, 9.607, 13.852], [4.209, 6.397, 17.964], [9.604, 0.852, 12.601], [7.878, 5.795, 13.937], [8.559, 6.311, 15.928], [8.352, 6.785, 10.942], [1.099, 9.035, 19.022], [9.101, 10.057, 16.014], [3.366, 1.502, 15.537], [10.213, 0.937, 17.345], [4.728, 6.668, 15.683], [0.317, 0.801, 10.391], [7.194, 3.555, 12.75], [9.945, 6.881, 11.886], [6.73, 1.648, 13.596]]}, "structure_after_r2SCAN": {"cell_angstrom": [10.5, 10.5, 29.0], "elements": "Si Si Si O O O O O Si O O O O O O O O O Si O Si O O O Si O O O O O Si O Si O O Si Si O Si Si Si O O O Si O O O Si O O Si O Si Si O O O O O O O O Si O O O Si Si O Si Si Hf O O Hf Hf O Hf O O O O O O Hf O Hf O Hf Hf O O Hf Hf O O O O Hf O O Hf O O O O Hf Hf Hf O Hf O O O O O Hf O O O O O Hf O Hf Hf O Hf O O O Hf O Hf O O O O O Hf O O O O O O Ce O O O Ce O O Ga O Ce Ga O Ce O O Ce O O O Ce", "tags": "10100011001001011011010010101011010110001111011001101101000110010101100012212221222112122222121212221112112111221111212111212122111122222121112111111111111111111111111", "positions_angstrom": [[5.098, 6.583, 10.963], [5.356, 6.507, 5.823], [5.639, 1.39, 9.115], [4.18, 5.397, 5.662], [1.628, 4.806, 5.591], [1.114, 8.47, 7.757], [4.793, 1.916, 10.416], [6.512, 5.867, 11.511], [8.049, 5.33, 6.035], [6.78, 2.412, 8.488], [8.768, 0.764, 14.18], [6.089, 2.103, 5.971], [2.906, 4.525, 7.886], [4.506, 3.519, 16.376], [0.042, 10.028, 5.958], [8.023, 0.473, 11.582], [4.491, 7.462, 12.158], [6.75, 5.894, 5.23], [2.92, 5.627, 9.163], [5.814, 9.785, 12.2], [1.043, 8.726, 6.165], [5.447, 7.689, 9.797], [2.514, 9.02, 5.606], [9.442, 9.755, 8.291], [0.851, 1.892, 9.31], [4.476, 9.098, 7.509], [2.776, 0.169, 11.239], [7.927, 3.803, 6.543], [2.461, 2.76, 11.757], [8.487, 1.21, 6.74], [0.853, 3.268, 11.66], [2.455, 1.881, 9.341], [0.017, 8.71, 8.915], [2.959, 8.122, 16.334], [3.513, 2.834, 5.949], [3.231, 1.688, 10.767], [6.695, 4.854, 12.939], [0.571, 7.324, 5.505], [4.574, 1.642, 6.322], [4.758, 7.742, 8.343], [7.949, 0.428, 19.196], [0.4, 3.252, 10.068], [6.331, -0.004, 9.642], [2.874, 5.415, 14.788], [0.358, 5.767, 5.944], [8.821, 8.384, 14.276], [1.015, 8.855, 10.173], [5.62, 6.753, 7.406], [9.351, 6.058, 8.469], [1.564, 5.872, 10.05], [8.72, 5.307, 9.748], [4.083, 9.208, 5.928], [4.127, 5.431, 10.305], [0.981, 6.211, 11.57], [9.804, 0.37, 7.162], [9.62, 7.456, 9.203], [4.896, 7.964, 5.204], [0.142, 5.61, 7.564], [4.504, 1.344, 7.927], [7.736, 8.416, 10.895], [4.661, 1.955, 13.082], [0.369, 1.413, 7.867], [4.37, 0.25, 5.505], [4.855, 8.752, 13.118], [9.456, 5.36, 5.208], [0.934, 4.741, 12.272], [3.315, 7.041, 8.51], [1.254, 10.122, 11.114], [7.004, 9.82, 11.008], [8.207, 6.273, 7.355], [3.06, 4.377, 6.263], [7.349, 2.369, 6.952], [1.223, 5.168, 15.907], [9.779, 4.867, 23.5], [6.282, 7.674, 23.555], [4.512, 5.08, 19.363], [1.032, 8.825, 23.124], [9.781, 10.117, 23.501], [8.03, 3.574, 23.128], [6.465, 0.618, 19.92], [1.031, 7.355, 21.733], [1.029, 4.83, 21.542], [2.78, 4.867, 23.495], [1.878, 3.273, 15.886], [10.463, 2.355, 12.596], [2.781, 0.991, 22.025], [1.734, 7.278, 12.484], [8.033, 8.824, 23.128], [6.278, 2.424, 23.556], [6.28, 0.988, 22.03], [1.03, 3.575, 23.123], [8.028, 2.103, 21.742], [8.238, 6.282, 18.103], [2.782, 6.241, 22.025], [7.735, 4.759, 19.248], [4.539, 10.08, 21.543], [9.977, 4.187, 16.123], [2.782, 7.677, 23.551], [4.536, 4.831, 21.544], [4.531, 3.574, 23.126], [3.008, 3.747, 18.919], [2.691, 6.15, 19.918], [2.657, 7.553, 18.271], [8.031, 7.354, 21.739], [9.597, 3.781, 19.187], [2.265, 0.27, 17.387], [8.03, 4.828, 21.545], [2.587, 9.924, 15.457], [9.564, 2.716, 17.46], [2.915, 2.279, 17.314], [4.533, 7.355, 21.737], [9.778, 0.988, 22.028], [7.778, 3.909, 17.23], [5.964, 3.702, 19.004], [7.843, 1.612, 18.07], [6.598, 1.633, 15.484], [8.03, 10.078, 21.546], [0.952, 0.321, 18.925], [6.28, 4.865, 23.502], [0.73, 9.47, 14.987], [9.497, 8.009, 16.803], [9.509, 0.658, 19.802], [1.029, 10.08, 21.541], [0.171, 8.035, 13.634], [9.784, 7.676, 23.551], [4.513, 0.025, 19.43], [4.534, 8.825, 23.126], [1.028, 2.104, 21.734], [1.081, 4.55, 19.411], [7.934, 9.534, 18.381], [6.27, 6.059, 19.942], [0.992, 2.509, 18.387], [6.282, 6.238, 22.029], [4.531, 2.105, 21.736], [9.78, 6.24, 22.027], [6.281, 10.115, 23.504], [2.782, 10.117, 23.494], [5.278, 4.866, 13.721], [2.779, 2.427, 23.549], [1.236, 5.842, 17.788], [6.15, 2.649, 17.144], [2.735, 0.829, 19.888], [9.781, 2.426, 23.553], [6.477, 6.119, 16.17], [0.163, 6.442, 14.824], [5.658, 8.187, 14.389], [4.741, 1.335, 17.916], [3.564, 3.238, 14.268], [10.026, 6.128, 19.964], [0.368, 9.901, 12.448], [4.07, 8.762, 18.899], [9.346, 7.869, 18.925], [3.531, 9.446, 13.725], [4.122, 6.184, 17.728], [9.595, 0.782, 12.556], [7.899, 5.59, 13.695], [8.491, 6.066, 15.753], [8.326, 6.683, 10.947], [0.985, 8.789, 18.792], [8.968, 9.867, 15.87], [3.304, 1.306, 15.364], [10.137, 0.708, 17.155], [4.634, 6.526, 15.476], [0.342, 0.757, 10.369], [7.123, 3.368, 12.51], [9.95, 6.836, 11.816], [6.655, 1.474, 13.408]]}, "run_times": ["melt and quench of 2 cells with the learned potential PET-MAD, 64 runs (167 atoms): 2,063 to 5,001 s each on 4 vCPUs (AMD EPYC, Intel Xeon).", "r²SCAN relaxation, 128 runs (167 atoms): 434 to 13,799 s each on 16 vCPUs (AMD EPYC, Intel Xeon).", "HSE06 single point, 4 runs (167 atoms): 563 to 1,136 s each on 16 vCPUs (AMD EPYC, Intel Xeon)."]}